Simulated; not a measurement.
{"formula": "Co2MnGe", "space_group": "Fm-3m", "property": "relaxed structure and ground state", "method": {"name": "PBE0", "program": "dft", "in_general": "The crystal is relaxed with density functional theory in a plane-wave PAW code, using PBE0, a hybrid functional with a quarter of exact exchange, with spin. DFT starts from a learned potential's guess (PET-MAD or PET-OMat) where that lies near the starting structure, and from the starting structure too where the guess goes far. A few collinear magnetic orders are tried wherever a moment survives, and the relaxation keeps the starting symmetry unless such an order lowers it. All this is at 0 K, for perfectly ordered crystals, without zero-point energy, spin–orbit coupling, a Hubbard U or long-range dispersion forces. Here r²SCAN relaxes each crystal first and searches its magnetic orders. PBE0 then relaxes it again on a coarser k-mesh, and its energy is corrected to the usual mesh by the change that r²SCAN shows between the two. In HSE06, where we tested it, that leaves an error of about 2 meV per atom in an insulator, and up to 20 in a metal. Where both functionals give a crystal no moments and a gap of over 0.15 eV, and r²SCAN shows that the coarser mesh displaces its structure, that is corrected in the same way.", "caveats": ["In a magnetic alloy or element, PBE0 has several states of the d orbitals, and one of lower symmetry may lie below this one. In our tests in HSE06 one did in four of eight such metals, by 0.04 to 0.21 eV per atom. Opposed spins can themselves lower the symmetry and reach such a state, so the difference between the two orders may be off by as much.", "The hcp Co that was compared keeps the crystal's symmetry. In our tests in HSE06, a state of its d orbitals with lower symmetry lay up to 0.11 eV per atom below that, though still above fcc Co."]}, "notes": ["In a magnetic alloy or element, PBE0 has several states of the d orbitals, and one of lower symmetry may lie below this one. In our tests in HSE06 one did in four of eight such metals, by 0.04 to 0.21 eV per atom. Opposed spins can themselves lower the symmetry and reach such a state, so the difference between the two orders may be off by as much.", "PBE0 began from r²SCAN's result, and ran on a coarser k-mesh. Its energy is corrected to the usual mesh by the change that r²SCAN shows between the two, which in a metal leaves it uncertain by 5 to 20 meV per atom.", "The hcp Co that was compared keeps the crystal's symmetry. In our tests in HSE06, a state of its d orbitals with lower symmetry lay up to 0.11 eV per atom below that, though still above fcc Co."], "values": {"volume_Å3_per_atom": 12.6, "density_g_per_cm3": 8.09, "formation_energy_eV_per_atom": -0.196, "band_gap_eV": 0.0, "magnetic_order": "antiferromagnetic", "net_spin_moment_μB_per_formula_unit": 0.0, "largest_atomic_spin_moment_μB": 3.88}, "structure": {"cell": {"a": 5.863}, "sites": [["Co", "8c", 0.25, 0.25, 0.25], ["Mn", "4a", 0, 0, 0], ["Ge", "4b", 0.5, 0.5, 0.5]], "relaxed_in": "PBE0", "starting_structure": "a calculated one from the Materials Project", "before_relaxation": {"space_group": "Fm-3m", "cell": {"a": 5.686}, "sites": [["Co", "8c", 0.25, 0.25, 0.25], ["Mn", "4a", 0, 0, 0], ["Ge", "4b", 0.5, 0.5, 0.5]]}}, "notes_on_the_results": {"notes": ["Relaxed Co₂MnGe: space group Fm-3m, 4 atoms in the primitive cell, 12.60 Å³ per atom, 8.09 g/cm³", "Neighbours: Co has 4 Mn at 2.54 Å, 4 Ge at 2.54 Å and 6 Co at 2.93 Å. Mn has 8 Co at 2.54 Å and 6 Ge at 2.93 Å. Ge has 8 Co at 2.54 Å and 6 Mn at 2.93 Å.", "Formation energy: −0.196 eV per atom, from ferromagnetic fcc Co (space group Fm-3m; PBE0 puts this form 130 meV per atom lower than hcp Co), antiferromagnetic δ-Mn (space group Im-3m, not its usual form) and Ge (space group Fd-3m).", "Magnetism: antiferromagnetic, with no net moment. Spins are opposed in 1/4 of the Co–Mn pairs at 2.54 Å and in half of the Co–Co pairs at 2.93 Å. The moments within atomic spheres, whose radii are about 0.4 of each atom's shortest bond and so grow with it, are Co ±1.69, Mn ±3.88 μB. r²SCAN searched the magnetic orders from eight collinear starts, and its best with opposed spins was then relaxed in PBE0, as were parallel spins. In PBE0 it lies 39 meV per Co or Mn atom below them, give or take 27 on these k-meshes. In r²SCAN itself, the best order with opposed spins lies 150 meV per Co or Mn atom above parallel spins.", "This order strains the crystal by up to 0.6% and shifts atoms by up to 0.01 Å, which is averaged out in the structure above.", "r²SCAN had relaxed the crystal to 11.49 Å³ per atom.", "Band gap (PBE0): none, so it is a metal."]}, "run_times": {"this_calculation": ["r²SCAN single point, 13 runs (spin-polarised): from 5 s (4 atoms, 6×6×6 k-mesh) to 42 s (8 atoms, 432 k-points, light settings) on 4 vCPUs (Intel Xeon), summing to 5.2 min.", "r²SCAN relaxation, 4 runs (spin-polarised): from 7 s (4 atoms, 9×9×9 k-mesh, 5 steps) to 23 s (8 atoms, 500 k-points, 5 steps) on 4 vCPUs, summing to 64 s.", "r²SCAN relaxation (4 atoms, 17×17×17 k-mesh, spin-polarised, 4 steps): 8 s on 16 vCPUs (AMD EPYC).", "r²SCAN single point, 3 runs (spin-polarised, light settings): from 29 s (4 atoms, 9×9×9 k-mesh) to 5.5 min (8 atoms, 432 k-points) on 4 vCPUs (Intel Xeon), summing to 7.0 min.", "PBE0 single point, 6 runs (spin-polarised): from 74 s (4 atoms, 8×8×8 k-mesh) to 3.6 min (8 atoms, 256 k-points) on 16 vCPUs, summing to 12 min.", "PBE0 relaxation, 2 runs (spin-polarised): 2.4 min (4 atoms, 8×8×8 k-mesh, 4 steps) and 12 min (8 atoms, 256 k-points, 6 steps) on 16 vCPUs (AMD EPYC).", "Together these used 7.9 vCPU-hours."]}}